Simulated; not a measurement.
{"material": "amorphous Ga₀.₉Si₀.₁O₁.₅₅ on GaN", "family": "amorphous insulators on GaN and silicon carbide", "design": {"channel": "GaN", "host": "Ga", "guest": "Si", "share": 0.1, "nitrogen": 0}, "what": "one periodic stack of amorphous Ga₀.₉Si₀.₁O₁.₅₅ and GaN(0001), with two interfaces", "formula": "Ga166H18N120O88Si5", "method": "Quenched from the melt with the learned potential PET-MAD, and partly relaxed in r²SCAN with the channel's inner planes held. The barriers use this stack's line-up, HSE06 edges for the channel, and dielectric-dependent PBE0 edges for the vibrating glass. The channel is two mirrored halves, whose backs are capped with hydrogen and face each other across a gap.", "check_against_measurements": {"summary": "Barriers for holes were compared with 18 photoemission values from three groups, mostly of simple oxides on GaN. A change of insulator within one group's values was 0.63 eV off, against 1.03 eV for predicting no change, but among the metal oxides alone it was hardly better than predicting no change. Barriers for electrons failed the same check (1.6 eV off, no better than no change), and oxynitrides, the interface's own dipole and the other properties are unchecked.", "properties": {"barrier for holes": {"bar": "missed, with an error in a change of 0.63 eV, where 0.5 was allowed and predicting no change gives 1.03", "least_change_taken_as_resolved": "0.65 eV"}}, "failed": {"barrier for electrons": "an error in a change of 1.63 eV, against a bar of 0.50 and 1.60 for predicting no change"}}, "known_limit": "Against 12 measured cases on GaN and SiC, ten of this method's conduction edges were within about 0.8 eV, as often high as low. MgO's was about 3 eV too low, and that of an oxide of Al and Ti 1.5 eV too high. So a change in the barrier for electrons between insulators was no better than predicting none.", "caveats": ["By our own rule, a cell is partly crystallised if its cations' strongest Bragg peak is over half a perfect crystal's. Glassy ones have 0.15 to 0.4 of it, and some lie between.", "The hybrid's gaps of these glasses can miss those of real films by about 2 eV either way. Silica's is 9.9 eV against a measured 8.9 (Afanas'ev and Stesmans, 2000), and MgO's barriers on GaN are 2.3 eV for holes and 0.1 for electrons, against a measured 1.2 and 2.8 (Supardan and colleagues, 2019)."], "against_photoemission": "This very pair wasn't compared. In the check's Ga₂O₃ on GaN, the insulator's conduction edge over the channel's valence edge is 0.38 eV below one group's measured value, and the barrier for holes is within 0.1 eV of one group's measured value. This design may miss by another amount.", "quench_ps": 13.8, "partly_crystallised": false, "strongest_bragg_peak_of_the_cations": 0.267, "barriers_ev": {"electrons": 0.942, "holes": 1.067}, "r2scan_gap_at_one_k_point_ev": 2.088, "largest_force_left_ev_angstrom": 0.058, "structure_from_learned_potential": {"lattice_angstrom": [[9.567, 5.524, 0.0], [-9.567, 5.524, 0.0], [0.0, 0.0, 48.531]], "sites_fractional": [["Ga", 0.0086, 0.501, 0.5796], ["Ga", 0.1744, 0.8352, 0.5799], ["Ga", 0.9992, 0.9979, 0.5765], ["Ga", 0.1634, 0.3269, 0.578], ["Ga", 0.3356, 0.6646, 0.5785], ["Ga", 0.3345, 0.1678, 0.5778], ["Ga", 0.5081, 0.4993, 0.5784], ["Ga", 0.6682, 0.8339, 0.578], ["Ga", 0.504, 0.0009, 0.5781], ["Ga", 0.6758, 0.3388, 0.576], ["Ga", 0.8407, 0.6724, 0.5757], ["Ga", 0.8355, 0.1658, 0.5753], ["N", 0.1701, 0.6661, 0.5652], ["N", 0.3387, 0.0038, 0.5653], ["N", 0.1665, 0.1644, 0.5643], ["N", 0.3368, 0.4956, 0.5668], ["N", 0.5003, 0.8314, 0.5649], ["N", 0.5047, 0.3329, 0.5649], ["N", 0.6684, 0.6671, 0.5645], ["N", 0.8342, 0.9986, 0.5636], ["N", 0.6673, 0.1682, 0.5642], ["N", 0.844, 0.5051, 0.5643], ["N", 0.0085, 0.8362, 0.5648], ["N", 0.0029, 0.3343, 0.5641], ["Ga", 0.1666, 0.6665, 0.5252], ["Ga", 0.3339, 0.0003, 0.5251], ["Ga", 0.1666, 0.1665, 0.5244], ["Ga", 0.3339, 0.4996, 0.5253], ["Ga", 0.4999, 0.8329, 0.5248], ["Ga", 0.5002, 0.333, 0.5245], ["Ga", 0.6664, 0.6668, 0.5244], ["Ga", 0.8333, 0.9994, 0.524], ["Ga", 0.6658, 0.1664, 0.5242], ["Ga", 0.8357, 0.5008, 0.5243], ["Ga", 0.0021, 0.834, 0.5245], ["Ga", 0.0007, 0.3343, 0.5243], ["N", 0.0, 0.5, 0.5114], ["N", 0.1667, 0.8333, 0.5114], ["N", 0.0, 0.0, 0.5114], ["N", 0.1667, 0.3333, 0.5114], ["N", 0.3333, 0.6667, 0.5114], ["N", 0.3333, 0.1667, 0.5114], ["N", 0.5, 0.5, 0.5114], ["N", 0.6667, 0.8333, 0.5114], ["N", 0.5, 0.0, 0.5114], ["N", 0.6667, 0.3333, 0.5114], ["N", 0.8333, 0.6667, 0.5114], ["N", 0.8333, 0.1667, 0.5114], ["Ga", 0.0, 0.5, 0.4711], ["Ga", 0.1667, 0.8333, 0.4711], ["Ga", 0.0, 0.0, 0.4711], ["Ga", 0.1667, 0.3333, 0.4711], ["Ga", 0.3333, 0.6667, 0.4711], ["Ga", 0.3333, 0.1667, 0.4711], ["Ga", 0.5, 0.5, 0.4711], ["Ga", 0.6667, 0.8333, 0.4711], ["Ga", 0.5, 0.0, 0.4711], ["Ga", 0.6667, 0.3333, 0.4711], ["Ga", 0.8333, 0.6667, 0.4711], ["Ga", 0.8333, 0.1667, 0.4711], ["N", 0.1667, 0.6667, 0.4579], ["N", 0.3333, 1.0, 0.4579], ["N", 0.1667, 0.1667, 0.4579], ["N", 0.3333, 0.5, 0.4579], ["N", 0.5, 0.8333, 0.4579], ["N", 0.5, 0.3333, 0.4579], ["N", 0.6667, 0.6667, 0.4579], ["N", 0.8333, 1.0, 0.4579], ["N", 0.6667, 0.1667, 0.4579], ["N", 0.8333, 0.5, 0.4579], ["N", 0.0, 0.8333, 0.4579], ["N", 1.0, 0.3333, 0.4579], ["Ga", 0.1667, 0.6667, 0.4176], ["Ga", 0.3333, 1.0, 0.4176], ["Ga", 0.1667, 0.1667, 0.4176], ["Ga", 0.3333, 0.5, 0.4176], ["Ga", 0.5, 0.8333, 0.4176], ["Ga", 0.5, 0.3333, 0.4176], ["Ga", 0.6667, 0.6667, 0.4176], ["Ga", 0.8333, 1.0, 0.4176], ["Ga", 0.6667, 0.1667, 0.4176], ["Ga", 0.8333, 0.5, 0.4176], ["Ga", 0.0, 0.8333, 0.4176], ["Ga", 1.0, 0.3333, 0.4176], ["N", 0.0, 0.5, 0.4044], ["N", 0.1667, 0.8333, 0.4044], ["N", 0.0, 0.0, 0.4044], ["N", 0.1667, 0.3333, 0.4044], ["N", 0.3333, 0.6667, 0.4044], ["N", 0.3333, 0.1667, 0.4044], ["N", 0.5, 0.5, 0.4044], ["N", 0.6667, 0.8333, 0.4044], ["N", 0.5, 0.0, 0.4044], ["N", 0.6667, 0.3333, 0.4044], ["N", 0.8333, 0.6667, 0.4044], ["N", 0.8333, 0.1667, 0.4044], ["Ga", 0.0, 0.5, 0.3641], ["Ga", 0.1667, 0.8333, 0.3641], ["Ga", 0.0, 0.0, 0.3641], ["Ga", 0.1667, 0.3333, 0.3641], ["Ga", 0.3333, 0.6667, 0.3641], ["Ga", 0.3333, 0.1667, 0.3641], ["Ga", 0.5, 0.5, 0.3641], ["Ga", 0.6667, 0.8333, 0.3641], ["Ga", 0.5, 0.0, 0.3641], ["Ga", 0.6667, 0.3333, 0.3641], ["Ga", 0.8333, 0.6667, 0.3641], ["Ga", 0.8333, 0.1667, 0.3641], ["N", 0.1667, 0.6667, 0.3509], ["N", 0.3333, 1.0, 0.3509], ["N", 0.1667, 0.1667, 0.3509], ["N", 0.3333, 0.5, 0.3509], ["N", 0.5, 0.8333, 0.3509], ["N", 0.5, 0.3333, 0.3509], ["N", 0.6667, 0.6667, 0.3509], ["N", 0.8333, 1.0, 0.3509], ["N", 0.6667, 0.1667, 0.3509], ["N", 0.8333, 0.5, 0.3509], ["N", 0.0, 0.8333, 0.3509], ["N", 1.0, 0.3333, 0.3509], ["H", 0.3333, 1.0, 0.3299], ["H", 0.1667, 0.1667, 0.3299], ["H", 0.3333, 0.5, 0.3299], ["H", 0.5, 0.8333, 0.3299], ["H", 0.6667, 0.6667, 0.3299], ["H", 0.6667, 0.1667, 0.3299], ["H", 0.8333, 0.5, 0.3299], ["H", 0.0, 0.8333, 0.3299], ["H", 1.0, 0.3333, 0.3299], ["Ga", 0.9964, 0.4939, 0.001], ["Ga", 0.1716, 0.8361, 0.9974], ["Ga", 0.9979, 0.9939, 0.0016], ["Ga", 0.1663, 0.3313, 0.999], ["Ga", 0.3376, 0.6641, 0.9999], ["Ga", 0.3308, 0.1657, 0.0019], ["Ga", 0.5027, 0.4957, 0.9976], ["Ga", 0.6619, 0.8307, 0.0], ["Ga", 0.5007, 0.0065, 0.0007], ["Ga", 0.669, 0.3314, 0.0042], ["Ga", 0.8364, 0.6612, 0.9961], ["Ga", 0.8324, 0.161, 0.0035], ["N", 0.1675, 0.6649, 0.0107], ["N", 0.3304, 0.9981, 0.0142], ["N", 0.1619, 0.1649, 0.0134], ["N", 0.3343, 0.495, 0.0123], ["N", 0.4993, 0.8361, 0.0132], ["N", 0.4994, 0.3308, 0.0144], ["N", 0.6706, 0.6666, 0.011], ["N", 0.83, 0.992, 0.014], ["N", 0.6689, 0.1629, 0.0155], ["N", 0.8358, 0.5017, 0.0142], ["N", 0.0014, 0.8267, 0.012], ["N", 0.0015, 0.3303, 0.0143], ["Ga", 0.1673, 0.6674, 0.0525], ["Ga", 0.3325, 0.9993, 0.0537], ["Ga", 0.1661, 0.1671, 0.0536], ["Ga", 0.3338, 0.4988, 0.0528], ["Ga", 0.5003, 0.8342, 0.0534], ["Ga", 0.4993, 0.3335, 0.0539], ["Ga", 0.6677, 0.6662, 0.0522], ["Ga", 0.8326, 0.9981, 0.054], ["Ga", 0.6664, 0.1656, 0.0548], ["Ga", 0.8342, 0.5015, 0.0538], ["Ga", 0.0001, 0.831, 0.0526], ["Ga", 0.0011, 0.3334, 0.054], ["N", 0.0, 0.5, 0.0667], ["N", 0.1667, 0.8333, 0.0667], ["N", 0.0, 0.0, 0.0667], ["N", 0.1667, 0.3333, 0.0667], ["N", 0.3333, 0.6667, 0.0667], ["N", 0.3333, 0.1667, 0.0667], ["N", 0.5, 0.5, 0.0667], ["N", 0.6667, 0.8333, 0.0667], ["N", 0.5, 0.0, 0.0667], ["N", 0.6667, 0.3333, 0.0667], ["N", 0.8333, 0.6667, 0.0667], ["N", 0.8333, 0.1667, 0.0667], ["Ga", 0.0, 0.5, 0.107], ["Ga", 0.1667, 0.8333, 0.107], ["Ga", 0.0, 0.0, 0.107], ["Ga", 0.1667, 0.3333, 0.107], ["Ga", 0.3333, 0.6667, 0.107], ["Ga", 0.3333, 0.1667, 0.107], ["Ga", 0.5, 0.5, 0.107], ["Ga", 0.6667, 0.8333, 0.107], ["Ga", 0.5, 0.0, 0.107], ["Ga", 0.6667, 0.3333, 0.107], ["Ga", 0.8333, 0.6667, 0.107], ["Ga", 0.8333, 0.1667, 0.107], ["N", 0.1667, 0.6667, 0.1202], ["N", 0.3333, 1.0, 0.1202], ["N", 0.1667, 0.1667, 0.1202], ["N", 0.3333, 0.5, 0.1202], ["N", 0.5, 0.8333, 0.1202], ["N", 0.5, 0.3333, 0.1202], ["N", 0.6667, 0.6667, 0.1202], ["N", 0.8333, 1.0, 0.1202], ["N", 0.6667, 0.1667, 0.1202], ["N", 0.8333, 0.5, 0.1202], ["N", 0.0, 0.8333, 0.1202], ["N", 1.0, 0.3333, 0.1202], ["Ga", 0.1667, 0.6667, 0.1605], ["Ga", 0.3333, 1.0, 0.1605], ["Ga", 0.1667, 0.1667, 0.1605], ["Ga", 0.3333, 0.5, 0.1605], ["Ga", 0.5, 0.8333, 0.1605], ["Ga", 0.5, 0.3333, 0.1605], ["Ga", 0.6667, 0.6667, 0.1605], ["Ga", 0.8333, 1.0, 0.1605], ["Ga", 0.6667, 0.1667, 0.1605], ["Ga", 0.8333, 0.5, 0.1605], ["Ga", 0.0, 0.8333, 0.1605], ["Ga", 1.0, 0.3333, 0.1605], ["N", 0.0, 0.5, 0.1737], ["N", 0.1667, 0.8333, 0.1737], ["N", 0.0, 0.0, 0.1737], ["N", 0.1667, 0.3333, 0.1737], ["N", 0.3333, 0.6667, 0.1737], ["N", 0.3333, 0.1667, 0.1737], ["N", 0.5, 0.5, 0.1737], ["N", 0.6667, 0.8333, 0.1737], ["N", 0.5, 0.0, 0.1737], ["N", 0.6667, 0.3333, 0.1737], ["N", 0.8333, 0.6667, 0.1737], ["N", 0.8333, 0.1667, 0.1737], ["Ga", 0.0, 0.5, 0.2141], ["Ga", 0.1667, 0.8333, 0.2141], ["Ga", 0.0, 0.0, 0.2141], ["Ga", 0.1667, 0.3333, 0.2141], ["Ga", 0.3333, 0.6667, 0.2141], ["Ga", 0.3333, 0.1667, 0.2141], ["Ga", 0.5, 0.5, 0.2141], ["Ga", 0.6667, 0.8333, 0.2141], ["Ga", 0.5, 0.0, 0.2141], ["Ga", 0.6667, 0.3333, 0.2141], ["Ga", 0.8333, 0.6667, 0.2141], ["Ga", 0.8333, 0.1667, 0.2141], ["N", 0.1667, 0.6667, 0.2273], ["N", 0.3333, 1.0, 0.2273], ["N", 0.1667, 0.1667, 0.2273], ["N", 0.3333, 0.5, 0.2273], ["N", 0.5, 0.8333, 0.2273], ["N", 0.5, 0.3333, 0.2273], ["N", 0.6667, 0.6667, 0.2273], ["N", 0.8333, 1.0, 0.2273], ["N", 0.6667, 0.1667, 0.2273], ["N", 0.8333, 0.5, 0.2273], ["N", 0.0, 0.8333, 0.2273], ["N", 1.0, 0.3333, 0.2273], ["H", 0.3333, 1.0, 0.2483], ["H", 0.1667, 0.1667, 0.2483], ["H", 0.3333, 0.5, 0.2483], ["H", 0.5, 0.8333, 0.2483], ["H", 0.6667, 0.6667, 0.2483], ["H", 0.6667, 0.1667, 0.2483], ["H", 0.8333, 0.5, 0.2483], ["H", 0.0, 0.8333, 0.2483], ["H", 1.0, 0.3333, 0.2483], ["Ga", 0.5022, 0.2245, 0.9485], ["Ga", 0.813, 0.2862, 0.7693], ["O", 0.8242, 0.0053, 0.775], ["Si", 0.7154, 0.5277, 0.6273], ["O", 0.4891, 0.9067, 0.7275], ["O", 0.6821, 0.855, 0.6152], ["Ga", 0.4618, 0.24, 0.6979], ["Ga", 0.6286, 0.5889, 0.7152], ["O", 0.9703, 0.2798, 0.7562], ["O", 0.4579, 0.8546, 0.9239], ["O", 0.4948, 0.1183, 0.8155], ["O", 0.1811, 0.921, 0.8201], ["O", 0.8754, 0.8369, 0.6696], ["Si", 0.7619, 0.8399, 0.7802], ["Ga", 0.0076, 0.4255, 0.8957], ["O", 0.6224, 0.3652, 0.9227], ["Ga", 0.6746, 0.0334, 0.6357], ["Ga", 0.4869, 0.2723, 0.8298], ["O", 0.6767, 0.3118, 0.9676], ["O", 0.496, 0.0506, 0.9644], ["O", 0.731, 0.5341, 0.6595], ["Ga", 0.5669, 0.5036, 0.9252], ["Ga", 0.9977, 0.1535, 0.7782], ["O", 0.4847, 0.4355, 0.6986], ["O", 0.1974, 0.8752, 0.9588], ["O", 0.112, 0.0781, 0.7654], ["O", 0.4653, 0.879, 0.8072], ["O", 0.9348, 0.538, 0.9134], ["O", 0.3783, 0.0428, 0.7103], ["O", 0.9787, 0.3676, 0.8608], ["O", 0.6389, 0.5483, 0.752], ["O", 0.1322, 0.3345, 0.9598], ["O", 0.5545, 0.4847, 0.6167], ["O", 0.8137, 0.1705, 0.6123], ["Ga", 0.9145, 0.2513, 0.833], ["O", 0.5204, 0.2747, 0.8655], ["Ga", 0.0448, 0.8987, 0.7502], ["O", 0.6868, 0.7939, 0.7121], ["O", 0.214, 0.0931, 0.8753], ["O", 0.6533, 0.7926, 0.8634], ["Ga", 0.3879, 0.2103, 0.8907], ["O", 0.4522, 0.224, 0.7577], ["Ga", 0.2093, 0.4817, 0.6353], ["O", 0.0196, 0.4722, 0.6183], ["Ga", 0.5981, 0.3906, 0.7722], ["O", 0.3825, 0.6699, 0.9638], ["O", 0.7738, 0.8038, 0.8111], ["Si", 0.9739, 0.3049, 0.9511], ["Ga", 0.2778, 0.4984, 0.7472], ["O", 0.2922, 0.2258, 0.8229], ["O", 0.7869, 0.4348, 0.7633], ["O", 0.8128, 0.6203, 0.7119], ["O", 0.7828, 0.9953, 0.6584], ["O", 0.6588, 0.8576, 0.9602], ["Ga", 0.4284, 0.7052, 0.7968], ["O", 0.9978, 0.096, 0.7066], ["O", 0.8545, 0.7968, 0.7598], ["Ga", 0.5493, 0.7879, 0.7343], ["Ga", 0.4929, 0.0772, 0.7428], ["Ga", 0.9826, 0.2568, 0.7177], ["O", 0.7464, 0.6464, 0.9088], ["O", 0.9763, 0.9916, 0.8544], ["Ga", 0.0303, 0.0134, 0.8923], ["O", 0.182, 0.4707, 0.9076], ["O", 0.7368, 0.2191, 0.6574], ["Ga", 0.2862, 0.2149, 0.7521], ["Ga", 0.8321, 0.88, 0.6362], ["O", 0.315, 0.2006, 0.6147], ["Ga", 0.7893, 0.9088, 0.8412], ["Ga", 0.8446, 0.989, 0.9461], ["Ga", 0.7493, 0.2471, 0.6945], ["O", 0.5256, 0.478, 0.9619], ["O", 0.8252, 0.6774, 0.6137], ["O", 0.3581, 0.5499, 0.8166], ["Ga", 0.0864, 0.5672, 0.6905], ["O", 0.3221, 0.6531, 0.6169], ["Ga", 0.431, 0.335, 0.6414], ["O", 0.7259, 0.3924, 0.6142], ["Ga", 0.1621, 0.0507, 0.8391], ["Ga", 0.8892, 0.6819, 0.6773], ["Ga", 0.638, 0.0782, 0.8075], ["Ga", 0.3407, 0.9533, 0.8041], ["Ga", 0.3629, 0.879, 0.6981], ["O", 0.7894, 0.1162, 0.71], ["O", 0.9122, 0.278, 0.9207], ["O", 0.2832, 0.3643, 0.7694], ["O", 0.3731, 0.0878, 0.9203], ["Ga", 0.8412, 0.6133, 0.7496], ["O", 0.6209, 0.2558, 0.7161], ["O", 0.2042, 0.845, 0.6164], ["O", 0.5686, 0.4167, 0.8067], ["O", 0.1163, 0.1468, 0.9211], ["O", 0.8396, 0.9496, 0.9097], ["Ga", 0.6949, 0.7734, 0.897], ["O", 0.5108, 0.9814, 0.6162], ["O", 0.0857, 0.9241, 0.7133], ["Ga", 0.2669, 0.3677, 0.8094], ["O", 0.7658, 0.0601, 0.832], ["O", 0.5908, 0.7663, 0.7712], ["Ga", 0.9248, 0.6997, 0.9221], ["O", 0.5381, 0.6712, 0.9202], ["O", 0.4792, 0.2338, 0.6614], ["O", 0.8637, 0.1495, 0.9652], ["O", 0.3903, 0.3646, 0.9098], ["O", 0.0322, 0.6589, 0.6683], ["O", 0.2699, 0.1996, 0.7138], ["O", 0.0636, 0.2531, 0.8107], ["O", 0.9549, 0.4304, 0.9644], ["Ga", 0.8489, 0.3344, 0.6304], ["O", 0.2814, 0.6416, 0.7679], ["Si", 0.5013, 0.7598, 0.9419], ["Ga", 0.3411, 0.8278, 0.6321], ["O", 0.9863, 0.9729, 0.9636], ["O", 0.3202, 0.1752, 0.9641], ["Ga", 0.366, 0.9335, 0.939], ["O", 0.0528, 0.8812, 0.9142], ["O", 0.3297, 0.4144, 0.6537], ["O", 0.1564, 0.0961, 0.666], ["O", 0.8041, 0.2714, 0.8069], ["O", 0.2093, 0.5301, 0.6717], ["O", 0.9402, 0.3903, 0.702], ["Ga", 0.3285, 0.4661, 0.6908], ["Ga", 0.1626, 0.0253, 0.9431], ["Ga", 0.7997, 0.4406, 0.9421], ["O", 0.0384, 0.7273, 0.7569], ["O", 0.6404, 0.1205, 0.7677], ["Si", 0.1294, 0.0716, 0.6984], ["O", 0.9932, 0.9988, 0.615], ["O", 0.1796, 0.3872, 0.7177], ["O", 0.2153, 0.7122, 0.7145], ["Ga", 0.8095, 0.9635, 0.6943], ["O", 0.4248, 0.6049, 0.7227], ["O", 0.1364, 0.3064, 0.6165], ["Ga", 0.2171, 0.7535, 0.7515], ["Ga", 0.2207, 0.3433, 0.9202], ["Ga", 0.1437, 0.1486, 0.6315], ["O", 0.3158, 0.9344, 0.7652], ["O", 0.8624, 0.6276, 0.9589], ["O", 0.4206, 0.8568, 0.6654]]}, "structure_after_r2scan": {"lattice_angstrom": [[9.567, 5.524, 0.0], [-9.567, 5.524, 0.0], [0.0, 0.0, 48.531]], "sites_fractional": [["Ga", 0.0059, 0.5035, 0.5793], ["Ga", 0.1703, 0.8369, 0.5798], ["Ga", 0.9948, 0.9992, 0.5772], ["Ga", 0.1612, 0.3299, 0.5782], ["Ga", 0.3341, 0.6686, 0.5788], ["Ga", 0.3311, 0.1702, 0.5785], ["Ga", 0.5058, 0.5028, 0.5781], ["Ga", 0.6652, 0.8329, 0.5779], ["Ga", 0.5017, 0.0032, 0.5778], ["Ga", 0.6719, 0.3406, 0.5762], ["Ga", 0.8378, 0.6728, 0.5758], ["Ga", 0.8314, 0.1675, 0.5768], ["N", 0.168, 0.6683, 0.5652], ["N", 0.3358, 0.0063, 0.5654], ["N", 0.163, 0.166, 0.5646], ["N", 0.3344, 0.4989, 0.5669], ["N", 0.4983, 0.8339, 0.5648], ["N", 0.5012, 0.3346, 0.5651], ["N", 0.6667, 0.6672, 0.5638], ["N", 0.8307, 0.0013, 0.5641], ["N", 0.6652, 0.1707, 0.5643], ["N", 0.8411, 0.5053, 0.5643], ["N", 0.005, 0.8384, 0.5649], ["N", 0.9992, 0.3351, 0.5646], ["Ga", 0.1664, 0.6668, 0.5251], ["Ga", 0.3336, 0.0008, 0.5252], ["Ga", 0.166, 0.1665, 0.5246], ["Ga", 0.3335, 0.5001, 0.5254], ["Ga", 0.4996, 0.8332, 0.5248], ["Ga", 0.4998, 0.3331, 0.5247], ["Ga", 0.6663, 0.6668, 0.5242], ["Ga", 0.8329, 0.0, 0.5244], ["Ga", 0.6659, 0.1667, 0.5243], ["Ga", 0.8355, 0.5009, 0.5243], ["Ga", 0.0017, 0.8345, 0.5247], ["Ga", 0.9999, 0.334, 0.5246], ["N", 0.0, 0.5, 0.5114], ["N", 0.1667, 0.8333, 0.5114], ["N", 0.0, 0.0, 0.5114], ["N", 0.1667, 0.3333, 0.5114], ["N", 0.3333, 0.6667, 0.5114], ["N", 0.3333, 0.1667, 0.5114], ["N", 0.5, 0.5, 0.5114], ["N", 0.6667, 0.8333, 0.5114], ["N", 0.5, 0.0, 0.5114], ["N", 0.6667, 0.3333, 0.5114], ["N", 0.8333, 0.6667, 0.5114], ["N", 0.8333, 0.1667, 0.5114], ["Ga", 0.0, 0.5, 0.4711], ["Ga", 0.1667, 0.8333, 0.4711], ["Ga", 0.0, 0.0, 0.4711], ["Ga", 0.1667, 0.3333, 0.4711], ["Ga", 0.3333, 0.6667, 0.4711], ["Ga", 0.3333, 0.1667, 0.4711], ["Ga", 0.5, 0.5, 0.4711], ["Ga", 0.6667, 0.8333, 0.4711], ["Ga", 0.5, 0.0, 0.4711], ["Ga", 0.6667, 0.3333, 0.4711], ["Ga", 0.8333, 0.6667, 0.4711], ["Ga", 0.8333, 0.1667, 0.4711], ["N", 0.1667, 0.6667, 0.4579], ["N", 0.3333, 1.0, 0.4579], ["N", 0.1667, 0.1667, 0.4579], ["N", 0.3333, 0.5, 0.4579], ["N", 0.5, 0.8333, 0.4579], ["N", 0.5, 0.3333, 0.4579], ["N", 0.6667, 0.6667, 0.4579], ["N", 0.8333, 1.0, 0.4579], ["N", 0.6667, 0.1667, 0.4579], ["N", 0.8333, 0.5, 0.4579], ["N", 0.0, 0.8333, 0.4579], ["N", 1.0, 0.3333, 0.4579], ["Ga", 0.1667, 0.6667, 0.4176], ["Ga", 0.3333, 1.0, 0.4176], ["Ga", 0.1667, 0.1667, 0.4176], ["Ga", 0.3333, 0.5, 0.4176], ["Ga", 0.5, 0.8333, 0.4176], ["Ga", 0.5, 0.3333, 0.4176], ["Ga", 0.6667, 0.6667, 0.4176], ["Ga", 0.8333, 1.0, 0.4176], ["Ga", 0.6667, 0.1667, 0.4176], ["Ga", 0.8333, 0.5, 0.4176], ["Ga", 0.0, 0.8333, 0.4176], ["Ga", 1.0, 0.3333, 0.4176], ["N", 0.0, 0.5, 0.4044], ["N", 0.1667, 0.8333, 0.4044], ["N", 0.0, 0.0, 0.4044], ["N", 0.1667, 0.3333, 0.4044], ["N", 0.3333, 0.6667, 0.4044], ["N", 0.3333, 0.1667, 0.4044], ["N", 0.5, 0.5, 0.4044], ["N", 0.6667, 0.8333, 0.4044], ["N", 0.5, 0.0, 0.4044], ["N", 0.6667, 0.3333, 0.4044], ["N", 0.8333, 0.6667, 0.4044], ["N", 0.8333, 0.1667, 0.4044], ["Ga", 0.0, 0.5, 0.3641], ["Ga", 0.1667, 0.8333, 0.3641], ["Ga", 0.0, 0.0, 0.3641], ["Ga", 0.1667, 0.3333, 0.3641], ["Ga", 0.3333, 0.6667, 0.3641], ["Ga", 0.3333, 0.1667, 0.3641], ["Ga", 0.5, 0.5, 0.3641], ["Ga", 0.6667, 0.8333, 0.3641], ["Ga", 0.5, 0.0, 0.3641], ["Ga", 0.6667, 0.3333, 0.3641], ["Ga", 0.8333, 0.6667, 0.3641], ["Ga", 0.8333, 0.1667, 0.3641], ["N", 0.1667, 0.6667, 0.3509], ["N", 0.3333, 1.0, 0.3509], ["N", 0.1667, 0.1667, 0.3509], ["N", 0.3333, 0.5, 0.3509], ["N", 0.5, 0.8333, 0.3509], ["N", 0.5, 0.3333, 0.3509], ["N", 0.6667, 0.6667, 0.3509], ["N", 0.8333, 1.0, 0.3509], ["N", 0.6667, 0.1667, 0.3509], ["N", 0.8333, 0.5, 0.3509], ["N", 0.0, 0.8333, 0.3509], ["N", 1.0, 0.3333, 0.3509], ["H", 0.3333, 1.0, 0.3299], ["H", 0.1667, 0.1667, 0.3299], ["H", 0.3333, 0.5, 0.3299], ["H", 0.5, 0.8333, 0.3299], ["H", 0.6667, 0.6667, 0.3299], ["H", 0.6667, 0.1667, 0.3299], ["H", 0.8333, 0.5, 0.3299], ["H", 0.0, 0.8333, 0.3299], ["H", 1.0, 0.3333, 0.3299], ["Ga", 0.9957, 0.4952, 0.0011], ["Ga", 0.1711, 0.8378, 0.9973], ["Ga", 0.9972, 0.995, 0.0018], ["Ga", 0.1657, 0.3331, 0.999], ["Ga", 0.337, 0.6653, 1.0], ["Ga", 0.3302, 0.1669, 0.0017], ["Ga", 0.5025, 0.4969, 0.9977], ["Ga", 0.6608, 0.8315, 0.0001], ["Ga", 0.4997, 0.0077, 0.0005], ["Ga", 0.6681, 0.3323, 0.0041], ["Ga", 0.8358, 0.663, 0.9965], ["Ga", 0.8319, 0.1623, 0.0036], ["N", 0.167, 0.6663, 0.0107], ["N", 0.33, 0.9995, 0.0141], ["N", 0.1615, 0.1663, 0.0133], ["N", 0.334, 0.4963, 0.0124], ["N", 0.4988, 0.8373, 0.0132], ["N", 0.4988, 0.3317, 0.0143], ["N", 0.6699, 0.668, 0.0112], ["N", 0.8294, 0.9933, 0.014], ["N", 0.6683, 0.1639, 0.0153], ["N", 0.835, 0.5027, 0.0142], ["N", 0.0012, 0.8282, 0.0121], ["N", 0.0009, 0.3315, 0.0143], ["Ga", 0.1672, 0.6677, 0.0524], ["Ga", 0.3325, 0.9995, 0.0536], ["Ga", 0.1661, 0.1673, 0.0535], ["Ga", 0.3337, 0.4989, 0.0528], ["Ga", 0.5002, 0.8345, 0.0534], ["Ga", 0.4992, 0.3336, 0.0538], ["Ga", 0.6677, 0.6665, 0.0522], ["Ga", 0.8325, 0.9983, 0.054], ["Ga", 0.6662, 0.1656, 0.0547], ["Ga", 0.834, 0.5017, 0.0538], ["Ga", 0.0001, 0.8312, 0.0526], ["Ga", 0.0011, 0.3336, 0.054], ["N", 0.0, 0.5, 0.0667], ["N", 0.1667, 0.8333, 0.0667], ["N", 0.0, 0.0, 0.0667], ["N", 0.1667, 0.3333, 0.0667], ["N", 0.3333, 0.6667, 0.0667], ["N", 0.3333, 0.1667, 0.0667], ["N", 0.5, 0.5, 0.0667], ["N", 0.6667, 0.8333, 0.0667], ["N", 0.5, 0.0, 0.0667], ["N", 0.6667, 0.3333, 0.0667], ["N", 0.8333, 0.6667, 0.0667], ["N", 0.8333, 0.1667, 0.0667], ["Ga", 0.0, 0.5, 0.107], ["Ga", 0.1667, 0.8333, 0.107], ["Ga", 0.0, 0.0, 0.107], ["Ga", 0.1667, 0.3333, 0.107], ["Ga", 0.3333, 0.6667, 0.107], ["Ga", 0.3333, 0.1667, 0.107], ["Ga", 0.5, 0.5, 0.107], ["Ga", 0.6667, 0.8333, 0.107], ["Ga", 0.5, 0.0, 0.107], ["Ga", 0.6667, 0.3333, 0.107], ["Ga", 0.8333, 0.6667, 0.107], ["Ga", 0.8333, 0.1667, 0.107], ["N", 0.1667, 0.6667, 0.1202], ["N", 0.3333, 1.0, 0.1202], ["N", 0.1667, 0.1667, 0.1202], ["N", 0.3333, 0.5, 0.1202], ["N", 0.5, 0.8333, 0.1202], ["N", 0.5, 0.3333, 0.1202], ["N", 0.6667, 0.6667, 0.1202], ["N", 0.8333, 1.0, 0.1202], ["N", 0.6667, 0.1667, 0.1202], ["N", 0.8333, 0.5, 0.1202], ["N", 0.0, 0.8333, 0.1202], ["N", 1.0, 0.3333, 0.1202], ["Ga", 0.1667, 0.6667, 0.1605], ["Ga", 0.3333, 1.0, 0.1605], ["Ga", 0.1667, 0.1667, 0.1605], ["Ga", 0.3333, 0.5, 0.1605], ["Ga", 0.5, 0.8333, 0.1605], ["Ga", 0.5, 0.3333, 0.1605], ["Ga", 0.6667, 0.6667, 0.1605], ["Ga", 0.8333, 1.0, 0.1605], ["Ga", 0.6667, 0.1667, 0.1605], ["Ga", 0.8333, 0.5, 0.1605], ["Ga", 0.0, 0.8333, 0.1605], ["Ga", 1.0, 0.3333, 0.1605], ["N", 0.0, 0.5, 0.1737], ["N", 0.1667, 0.8333, 0.1737], ["N", 0.0, 0.0, 0.1737], ["N", 0.1667, 0.3333, 0.1737], ["N", 0.3333, 0.6667, 0.1737], ["N", 0.3333, 0.1667, 0.1737], ["N", 0.5, 0.5, 0.1737], ["N", 0.6667, 0.8333, 0.1737], ["N", 0.5, 0.0, 0.1737], ["N", 0.6667, 0.3333, 0.1737], ["N", 0.8333, 0.6667, 0.1737], ["N", 0.8333, 0.1667, 0.1737], ["Ga", 0.0, 0.5, 0.2141], ["Ga", 0.1667, 0.8333, 0.2141], ["Ga", 0.0, 0.0, 0.2141], ["Ga", 0.1667, 0.3333, 0.2141], ["Ga", 0.3333, 0.6667, 0.2141], ["Ga", 0.3333, 0.1667, 0.2141], ["Ga", 0.5, 0.5, 0.2141], ["Ga", 0.6667, 0.8333, 0.2141], ["Ga", 0.5, 0.0, 0.2141], ["Ga", 0.6667, 0.3333, 0.2141], ["Ga", 0.8333, 0.6667, 0.2141], ["Ga", 0.8333, 0.1667, 0.2141], ["N", 0.1667, 0.6667, 0.2273], ["N", 0.3333, 1.0, 0.2273], ["N", 0.1667, 0.1667, 0.2273], ["N", 0.3333, 0.5, 0.2273], ["N", 0.5, 0.8333, 0.2273], ["N", 0.5, 0.3333, 0.2273], ["N", 0.6667, 0.6667, 0.2273], ["N", 0.8333, 1.0, 0.2273], ["N", 0.6667, 0.1667, 0.2273], ["N", 0.8333, 0.5, 0.2273], ["N", 0.0, 0.8333, 0.2273], ["N", 1.0, 0.3333, 0.2273], ["H", 0.3333, 1.0, 0.2483], ["H", 0.1667, 0.1667, 0.2483], ["H", 0.3333, 0.5, 0.2483], ["H", 0.5, 0.8333, 0.2483], ["H", 0.6667, 0.6667, 0.2483], ["H", 0.6667, 0.1667, 0.2483], ["H", 0.8333, 0.5, 0.2483], ["H", 0.0, 0.8333, 0.2483], ["H", 1.0, 0.3333, 0.2483], ["Ga", 0.4998, 0.2279, 0.948], ["Ga", 0.7961, 0.3087, 0.7695], ["O", 0.8094, 0.0322, 0.7758], ["Si", 0.7079, 0.5344, 0.6275], ["O", 0.4759, 0.9323, 0.7275], ["O", 0.6657, 0.83, 0.6147], ["Ga", 0.4491, 0.2646, 0.6985], ["Ga", 0.6139, 0.6147, 0.7162], ["O", 0.9541, 0.3031, 0.7561], ["O", 0.4556, 0.8576, 0.924], ["O", 0.4801, 0.143, 0.8157], ["O", 0.1645, 0.9493, 0.8176], ["O", 0.8607, 0.8556, 0.6702], ["Si", 0.7477, 0.8669, 0.7807], ["Ga", 0.0062, 0.4349, 0.8961], ["O", 0.6208, 0.3706, 0.9226], ["Ga", 0.6535, 0.0629, 0.6394], ["Ga", 0.4743, 0.2976, 0.8305], ["O", 0.6733, 0.3142, 0.9675], ["O", 0.4934, 0.053, 0.9644], ["O", 0.7212, 0.546, 0.6598], ["Ga", 0.5633, 0.5072, 0.9251], ["Ga", 0.9835, 0.1793, 0.7784], ["O", 0.4722, 0.4582, 0.6997], ["O", 0.1953, 0.8782, 0.9587], ["O", 0.0971, 0.1044, 0.7656], ["O", 0.4497, 0.9038, 0.8073], ["O", 0.9328, 0.5438, 0.9141], ["O", 0.3643, 0.0674, 0.71], ["O", 0.9661, 0.3897, 0.8608], ["O", 0.6247, 0.5743, 0.7529], ["O", 0.1295, 0.3384, 0.96], ["O", 0.5474, 0.4924, 0.6166], ["O", 0.8011, 0.1789, 0.6137], ["Ga", 0.9003, 0.2716, 0.8333], ["O", 0.5125, 0.2947, 0.8658], ["Ga", 0.0307, 0.9231, 0.7515], ["O", 0.6743, 0.8189, 0.7129], ["O", 0.2066, 0.0968, 0.8752], ["O", 0.6464, 0.8093, 0.8644], ["Ga", 0.3797, 0.2144, 0.8908], ["O", 0.4372, 0.2492, 0.7579], ["Ga", 0.1996, 0.4916, 0.6355], ["O", 0.0155, 0.4816, 0.6185], ["Ga", 0.5828, 0.4155, 0.7727], ["O", 0.3795, 0.6724, 0.9638], ["O", 0.7595, 0.8301, 0.8116], ["Si", 0.9707, 0.3076, 0.9511], ["Ga", 0.2658, 0.5241, 0.7476], ["O", 0.2794, 0.2537, 0.8249], ["O", 0.7715, 0.4588, 0.7641], ["O", 0.7972, 0.6431, 0.7124], ["O", 0.752, 0.9997, 0.6582], ["O", 0.6559, 0.8591, 0.9604], ["Ga", 0.4138, 0.7306, 0.797], ["O", 0.9859, 0.1213, 0.7046], ["O", 0.8406, 0.823, 0.7606], ["Ga", 0.5359, 0.8138, 0.7346], ["Ga", 0.4778, 0.1013, 0.743], ["Ga", 0.9702, 0.2796, 0.7176], ["O", 0.7428, 0.6511, 0.9083], ["O", 0.9669, 0.0144, 0.8551], ["Ga", 0.0245, 0.0194, 0.8926], ["O", 0.1807, 0.4731, 0.9065], ["O", 0.7268, 0.2408, 0.6583], ["Ga", 0.2713, 0.2406, 0.7523], ["Ga", 0.8144, 0.8945, 0.6367], ["O", 0.3076, 0.209, 0.615], ["Ga", 0.7782, 0.9329, 0.8423], ["Ga", 0.8416, 0.9915, 0.9464], ["Ga", 0.7375, 0.2729, 0.6955], ["O", 0.5219, 0.4813, 0.9618], ["O", 0.8247, 0.6763, 0.6133], ["O", 0.3428, 0.5753, 0.8168], ["Ga", 0.0765, 0.5903, 0.69], ["O", 0.3162, 0.6624, 0.6172], ["Ga", 0.4192, 0.3498, 0.6413], ["O", 0.7157, 0.3965, 0.6145], ["Ga", 0.1493, 0.0741, 0.8389], ["Ga", 0.8735, 0.6995, 0.6776], ["Ga", 0.6229, 0.101, 0.808], ["Ga", 0.3271, 0.9802, 0.8034], ["Ga", 0.3513, 0.9042, 0.698], ["O", 0.7768, 0.1391, 0.7097], ["O", 0.9133, 0.2832, 0.9205], ["O", 0.2694, 0.3896, 0.77], ["O", 0.3714, 0.0915, 0.9198], ["Ga", 0.8266, 0.6377, 0.7502], ["O", 0.6076, 0.2788, 0.7168], ["O", 0.1952, 0.8493, 0.6163], ["O", 0.5523, 0.4412, 0.8073], ["O", 0.1125, 0.15, 0.9216], ["O", 0.8354, 0.9532, 0.9101], ["Ga", 0.6903, 0.7778, 0.8968], ["O", 0.5025, 0.9891, 0.616], ["O", 0.0706, 0.9478, 0.7147], ["Ga", 0.2533, 0.3925, 0.8101], ["O", 0.7498, 0.0814, 0.8333], ["O", 0.5772, 0.7933, 0.7717], ["Ga", 0.9205, 0.7043, 0.922], ["O", 0.5344, 0.6737, 0.9202], ["O", 0.4741, 0.2571, 0.6622], ["O", 0.8609, 0.1522, 0.9652], ["O", 0.3848, 0.3668, 0.9108], ["O", 0.0211, 0.6836, 0.6687], ["O", 0.2553, 0.224, 0.714], ["O", 0.0499, 0.2765, 0.811], ["O", 0.9512, 0.4324, 0.9646], ["Ga", 0.8435, 0.3475, 0.6304], ["O", 0.2682, 0.668, 0.7678], ["Si", 0.4987, 0.7628, 0.942], ["Ga", 0.3337, 0.8359, 0.6322], ["O", 0.9833, 0.9752, 0.9639], ["O", 0.3174, 0.1769, 0.964], ["Ga", 0.3644, 0.9378, 0.9387], ["O", 0.0481, 0.8856, 0.9141], ["O", 0.3187, 0.4294, 0.6544], ["O", 0.1495, 0.1099, 0.6665], ["O", 0.7907, 0.2916, 0.807], ["O", 0.1981, 0.5492, 0.6715], ["O", 0.9288, 0.4138, 0.7017], ["Ga", 0.3157, 0.4855, 0.6912], ["Ga", 0.1584, 0.0275, 0.9431], ["Ga", 0.7967, 0.4457, 0.9424], ["O", 0.0238, 0.7505, 0.7573], ["O", 0.6235, 0.1436, 0.7681], ["Si", 0.1173, 0.0928, 0.6988], ["O", 0.9808, 0.0082, 0.6156], ["O", 0.167, 0.4113, 0.7183], ["O", 0.2035, 0.7365, 0.7142], ["Ga", 0.7958, 0.9844, 0.6942], ["O", 0.4137, 0.6292, 0.7232], ["O", 0.131, 0.3148, 0.6167], ["Ga", 0.2022, 0.7782, 0.7512], ["Ga", 0.2162, 0.347, 0.9212], ["Ga", 0.135, 0.1554, 0.6316], ["O", 0.301, 0.9596, 0.7647], ["O", 0.8574, 0.6314, 0.9589], ["O", 0.4153, 0.8851, 0.6655]]}, "definitions": "The barrier for holes is the channel's valence edge less the insulator's, and that for electrons is the insulator's conduction edge less the channel's. By our own rule, the glass's valence edge passes over one filled level for every 20 anions, which in oxides usually puts it 0.2 to 0.7 eV under the highest, and with nitrogen can put it further. Its conduction edge passes over up to as many empty levels that are spread over fewer than ten atoms.", "run_times": ["r²SCAN and HSE06 on the channel's crystal (4 atoms): 11 s on 16 vCPUs (Intel Xeon).", "melt, quench and vibrations of the glass with PET-MAD, 6 runs (125 atoms): 2,671 to 3,158 s each on 4 vCPUs (AMD EPYC).", "r²SCAN relaxation of the glass in the DFT code, 6 runs (125 atoms): 157 to 601 s each on 16 vCPUs (AMD EPYC, Intel Xeon).", "levels of the glass in the DFT code, once with HSE06 and twice with dielectric-dependent PBE0, 6 runs (125 atoms): 372 to 672 s each on 16 vCPUs (AMD EPYC).", "melt and quench of the insulator on the channel with PET-MAD, 10 runs (307 atoms): 683 to 2,522 s each on 16 vCPUs (AMD EPYC, Intel Xeon).", "r²SCAN relaxation of the stack in the DFT code, 10 runs (397 atoms): 315 to 1,356 s each on 16 vCPUs (AMD EPYC, Intel Xeon)."]}